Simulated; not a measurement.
{"defect": "a dangling bond on Ge, backed by two O and one Ge", "passivant": "B in place of the Ge", "place": "1.2 Å into the amorphous GeO₂ from interface 1, Ge(001) under GeO₂", "stack": "GeO₂ on Ge(001) (model 2)", "series": ["one dangling bond's passivants (at H100, a dangling bond on Ge, backed by two O and one Ge) in a stack of GeO₂ on Ge(001) (model 2), by the passivant"], "model": "The clean cell has 192 atoms and is 11.4 × 11.4 Å in the plane. It repeats 18 Å of Ge and 10 Å of amorphous GeO₂, with no vacuum. In the plane the Ge has r²SCAN's lattice constant (a = 5.677 Å). The film is one small, fully bonded network of about 3.7 g/cm³, which stands in for the glass. The channel's atoms with one, two and three bonds to O number 3, 6 and 1 at interface 1, and 3, 3 and 4 at interface 2. The cell is one of 48 networks that were annealed by switching bonds under a model of springs, with four H atoms on chosen sorts of site. The learned potential PET-MAD relaxed the lowest, and r²SCAN chose among eight for a low energy, a clean gap, a small field in the channel and a usual density. The cell was aged until 47 anneals and pushes with PET-MAD proposed nothing that r²SCAN put 0.01 eV lower. r²SCAN then relaxed its atoms and its period. A real interface has many local structures, and this is only one.", "method": "Plane-wave PAW DFT in our DFT code, with waves that fade out about a cutoff of 510 eV and end at 561, the one k-point (¼, ¼, ¼) and 0.01 eV of Gaussian smearing. The meta-GGA r²SCAN and the screened hybrid HSE06 each relaxed all the atoms, at a fixed lattice. The learned potential PET-MAD, which knows no charge, relaxed 11 starts of the bare defect and 15 with the passivant, and proposed their forms. Rough neutral single points, and then the relaxed states' orbitals, suggested which charges could be stable with the Fermi level between about -1.6 and 1.9 eV on HSE06's scale below. No charge past ±4 was tried, nor past ±2 in a cell that differs from the clean one only by an O atom or an added H. r²SCAN relaxed the likeliest forms, and any that were built by rule, with the charge +1, 0 or −1 when bare and +2, +1 or 0 with the passivant. HSE06 relaxed the lowest of them, and further starts. Each charge's lowest state was then solved again with a free spin and a search for lower electronic states. A charge counts only if it stays at the defect, and its periodic images are removed by this study's own solution of Komsa and Pasquarello's model for layered dielectrics. The single points are only of the charges that HSE06 holds. So small a cell can't show a shallow level. A layer's band edges are calculated apart, in the same functional on a k-mesh, and lined up by the potential at its inner atoms. They are the bulk material's, and lack a thin layer's confinement, though a monolayer's are those of the lone sheet. A crystal's have r²SCAN's shift from spin–orbit coupling, which nothing else has, and a glass's lie in the tails of its bands. No energy has vibrations or temperature.", "known_errors": "Against 10 measured activation energies of H₂'s reaction with dangling bonds and of the H's loss, with zero-point terms, HSE06 was 0.35 eV off on average (16% of their size). That missed our marks, but beat predicting no change between like cases. The others' mean misses were: HISS 0.36 eV (17%), r²SCAN 0.39 eV (18%). At the Si and Ge of a channel, its barriers counted from H₂ in the gas were on average 0.33 eV too low (21%), and its energies to free an H atom 0.48 eV too high (18%). Some of the measured barriers count from H₂ dissolved in the oxide, which could move that first error by 0.1 eV (6%) either way. Those are all in Si, SiGe, SiC or SiO₂, and no other material's, passivant's or step's energy was checked. r²SCAN's anharmonic X–H stretches were on average 2.6% from 12 measured ones, some of them on free surfaces. That failed our check, as it did no better between like cases than predicting no change. Against 10 measured levels of dangling bonds at Si and SiC under SiO₂, HSE06 was 0.58 eV off on average (28% of the gap). That failed our check, as it did no better between like cases than predicting no change. On Si its +1/0 levels were on average 0.31 eV too low (28%), and its 0/−1 levels 0.13 eV too high (12%). On SiC those of a C adatom over a second-layer C, which may not be the measured centre, were 2.01 eV too high (62%). Against 46 measured levels of main-group defects in bulk crystals, placed in the middle of such stacks' channels, HSE06 gave a value for 43, and was 0.13 eV off on average (7% of the gap). That missed our marks, but beat predicting no change between like cases. Against 24 measured levels of transition metals placed likewise, HSE06 was 0.18 eV off on average (13% of the gap). That passed our check. Against 9 measured levels in insulators, which are less surely assigned, HSE06 gave a value for 7, and was 0.54 eV off on average (8% of the insulator's calculated gap), mostly too low. That missed our marks, but beat predicting no change between like cases. Against 36 measured valence offsets at insulators, HSE06 was 0.73 eV off on average (36% of their size), mostly too low. That missed our marks, but beat predicting no change between like cases. HSE06's isotropic hyperfine couplings were a median of 22% from 9 measured ones. That missed our marks, but beat predicting no change between like cases. This stack's HSE06 barrier for holes from Ge into amorphous GeO₂, as a mean over its interfaces, is 0.71 eV (18%) under the median of 3 laboratories' measurements, which span 0.9 eV. A 4×4 k-mesh moved r²SCAN's formation energies of seven defects by up to 0.03 eV (about 1%) in a stack on Si that is 12 Å wide, and a Si vacancy's by 0.18 eV (about 5%) in one of 11 Å. The search for forms had one round unless the method says two, and it can miss a lower one, above all in a glass. After one round, a harder search put some charge over 0.1 eV lower in r²SCAN in 18 of 70 random defects, by 0.55 eV on average (19% of those formation energies) and up to 1.3. After two, a third round did so in 8 of 50 others, by 0.47 eV on average (23% of those formation energies) and up to 1.0. A state with fewer than two unpaired electrons had our DFT code's light search for lower electronic states, and its standard one lowered none of 180 such states. In 139 defects, VASP's r²SCAN levels on the same structures differed by 0.02 eV on average (0.8% of the first layer's HSE06 gap). In 73 cases drawn at random, a wider search from another seed found a passivated form over 0.1 eV lower in r²SCAN for 21, by up to 3.44 eV (74% of its binding energy). In 69 cases, VASP's r²SCAN binding energy on the same structures differed by 0.03 eV on average (0.5%).", "notes": ["Bare: The defect may have further levels in its own layer's wider gap, since a charge whose orbital lies in the bands of Ge can't be kept on it here.", "With the passivant: In r²SCAN charge +2 lies 1.00 eV lower, by its relaxation alone, once the defect has moved to a site nearby, which isn't counted here.", "With the passivant: In r²SCAN charge +1 lies 1.01 eV lower, by its relaxation alone, once the defect has moved to a site nearby, which isn't counted here.", "With the passivant: The defect may have further levels in its own layer's wider gap, since a charge whose orbital lies in the bands of Ge can't be kept on it here.", "With the passivant: At a level outside the gap of Ge, one of the two charges would in time give its carrier to those bands. It stays at the defect here, since this thin cell's gap is wider or its own atoms hold it."], "conventions": "Edges, levels and orbitals count from each functional's own valence edge of Ge, where that layer comes nearest to the bare defect. A built-in field makes that edge vary with depth, which moves any energy that changes the charge. A binding energy is what it takes to remove the passivant, and a reaction energy is negative where passivation gives energy off. A solid element has its r²SCAN structure, a dense k-mesh, and no spin unless it's Cr, Mn, Fe, Co or Ni. An energy at an edge or at mid-gap has the Fermi level there in Ge, and each defect in its lowest held charge. Atoms keep their numbers in the clean stack, added ones follow those, and z runs across the layers. Each near atom is at its periodic image nearest the defect, so a bond may cross the cell's edge. An IAO charge is an atom's charge in our DFT code's intrinsic atomic orbitals.", "band_edges_eV": {"HSE06": {"Ge": {"valence": 0.0, "conduction": 0.67}, "amorphous GeO₂": {"valence": -3.24, "conduction": 1.94}}, "HISS": {"Ge": {"valence": 0.0, "conduction": 0.93}, "amorphous GeO₂": {"valence": -3.73, "conduction": 2.55}}, "TASK": {"Ge": {"valence": 0.0, "conduction": 0.73}, "amorphous GeO₂": {"valence": -2.82, "conduction": 2.41}}, "r²SCAN": {"Ge": {"valence": 0.0, "conduction": 0.26}, "amorphous GeO₂": {"valence": -2.56, "conduction": 1.38}}, "G₀W₀ from HSE06, in the bulk crystal, on HSE06's scale, with no like correction to the defect's levels": {"known_error": "G₀W₀'s edges aren't shown to be better than the hybrids'.", "Ge": {"valence": -0.51, "conduction": 0.27}}}, "reaction_energy_at_mid-gap_eV": {"exchanging atoms with α-rhombohedral B and Ge": {"HSE06": -2.12, "HISS": -2.25, "r²SCAN": -2.04}}, "effect on the gap of Ge": {"bare, it has a deep level in the gap; with the passivant, it is neutral across the gap": ["HSE06", "HISS", "TASK", "r²SCAN"]}, "lowest_held_charges_as_the_Fermi_level_rises_through_that_gap": {"bare": {"HSE06": ["+1", "−1"], "HISS": ["+1", "−1"], "TASK": ["+1", "0", "−1"], "r²SCAN": ["+1", "−1"]}, "passivated": {"HSE06": ["0"], "HISS": ["0"], "TASK": ["0"], "r²SCAN": ["0"]}}, "charge_transition_levels_eV": {"bare": {"+1/0, which are never the lowest together in HSE06": {"HSE06": 0.62, "HISS": 0.75, "TASK": 0.18, "r²SCAN": 0.31}, "+1/−1": {"HSE06": 0.5, "HISS": 0.7, "TASK": 0.22, "r²SCAN": 0.22}, "0/−1, which are never the lowest together in HSE06": {"HSE06": 0.38, "HISS": 0.66, "TASK": 0.26, "r²SCAN": 0.14}}, "passivated": {"+2/+1, which are never the lowest together in HSE06": {"HSE06": -0.34, "HISS": -0.24, "TASK": -0.54, "r²SCAN": -0.53}, "+2/0": {"HSE06": -0.77, "HISS": -0.67, "TASK": -1.0, "r²SCAN": -0.9}, "+1/0, which are never the lowest together in HSE06": {"HSE06": -1.19, "HISS": -1.11, "TASK": -1.46, "r²SCAN": -1.28}}}, "agreement_of_the_functionals": {"all_give_the_reaction_with_the_elements_one_sign": true}, "bare_at_mid-gap_in_HSE06": [{"charge": "+1", "net_spin_moment_mu_B": 0, "atoms": [{"atom": "Ge99", "bonds_angstrom": {"O133": 1.722, "O165": 1.762, "O138": 1.945, "Ge96": 2.444}, "bond_angles_degrees": [83.7, 103.8, 105.9, 112.7, 117.7, 128.2], "iao_charge": 1.19, "iao_charge_in_the_clean_stack": 0.96}], "new_bonds_angstrom": {"Ge99–O138": 1.94}, "largest_move_of_a_host_atom_angstrom": {"within 5 Å": 1.14, "beyond": 1.03}, "included_correction_for_periodic_images_eV": 0.05}], "passivated_in_HSE06": [{"charge": "+2", "net_spin_moment_mu_B": 0, "atoms": [{"atom": "B193", "bonds_angstrom": {"O165": 1.259, "O133": 1.268}, "bond_angles_degrees": [172.5], "iao_charge": 0.76}], "new_bonds_angstrom": {"O133–B193": 1.27, "O165–B193": 1.26}, "largest_move_of_a_host_atom_angstrom": {"within 5 Å": 0.51, "beyond": 0.5}, "localised_orbitals": [{"eV": 0.22, "spin": "both", "filling": 0.0, "share_on_the_near_atoms": 0.54, "largest_shares": {"Ge96": 0.41, "O172": 0.07}}], "included_correction_for_periodic_images_eV": 0.27}, {"charge": "+1", "net_spin_moment_mu_B": 1, "atoms": [{"atom": "B193", "bonds_angstrom": {"O133": 1.266, "O165": 1.267}, "bond_angles_degrees": [170.0], "iao_charge": 0.72}, {"atom": "Ge96", "bonds_angstrom": {"O172": 1.786, "Ge1": 2.449, "Ge125": 2.468}, "bond_angles_degrees": [106.8, 109.0, 109.0], "iao_charge": 0.51, "iao_charge_in_the_clean_stack": 0.47}], "new_bonds_angstrom": {"O133–B193": 1.27, "O165–B193": 1.27}, "largest_move_of_a_host_atom_angstrom": {"within 5 Å": 0.38, "beyond": 0.27}, "hirshfeld_spins": {"Ge96": 0.44, "Ge1": 0.08, "Ge125": 0.07, "O172": 0.07}, "hyperfine_couplings_MHz": [{"atom": "Ge96", "isotope": "Ge-73", "isotropic": -141.2, "principal_values": [-187.9, -118.3, -117.6]}, {"atom": "O172", "isotope": "O-17", "isotropic": -4.9, "principal_values": [-30.7, 7.5, 8.6]}, {"atom": "Ge1", "isotope": "Ge-73", "isotropic": -12.3, "principal_values": [-20.7, -8.7, -7.6]}, {"atom": "Ge125", "isotope": "Ge-73", "isotropic": -10.5, "principal_values": [-18.7, -7.0, -5.9]}], "localised_orbitals": [{"eV": 0.32, "spin": "down", "filling": 0.0, "share_on_the_near_atoms": 0.49, "largest_shares": {"Ge96": 0.32, "Ge1": 0.08, "Ge125": 0.08, "O172": 0.06}}], "included_correction_for_periodic_images_eV": 0.09}, {"charge": "0", "net_spin_moment_mu_B": 0, "atoms": [{"atom": "B193", "bonds_angstrom": {"O133": 1.334, "O165": 1.347, "Ge96": 2.128}, "bond_angles_degrees": [104.0, 127.7, 128.3], "iao_charge": 0.4}], "new_bonds_angstrom": {"Ge96–B193": 2.13, "O133–B193": 1.33, "O165–B193": 1.35}, "largest_move_of_a_host_atom_angstrom": {"within 5 Å": 0.53, "beyond": 0.56}, "included_correction_for_periodic_images_eV": 0.0, "near_atoms_angstrom": {"B193": [0.0, 0.0, 0.0], "O133": [-0.94, -0.64, 0.7], "O165": [1.33, -0.18, 0.04], "Ge96": [-1.09, 1.38, -1.19], "O138": [0.5, -1.97, -1.64], "Ge126": [2.04, -1.26, -1.19], "Ge130": [-0.92, -1.96, 1.87], "O172": [-2.11, 2.49, -0.2], "O140": [0.66, -2.18, 2.53], "Ge125": [-2.66, 0.12, -2.63], "O135": [-3.12, 0.79, 1.93], "O158": [-1.39, -3.42, 1.06], "O180": [-1.89, -1.33, 3.18], "Ge1": [0.07, 2.86, -2.74], "O166": [2.6, -0.27, 3.01], "O152": [3.02, -2.56, -0.52], "Ge110": [-3.27, 2.3, 1.07]}}], "run_times": ["r²SCAN relaxation in our DFT code, 7 runs (191 to 192 atoms): 68 to 643 s each on 16 vCPUs (AMD EPYC, Intel Xeon).", "search of the defect's forms with the learned potential PET-MAD, 2 runs (191 atoms): 142 to 226 s each on 16 vCPUs (AMD EPYC).", "r²SCAN single point with a search for lower states in our DFT code, 4 runs (191 to 192 atoms): 164 to 534 s each on 16 vCPUs (AMD EPYC, Intel Xeon).", "r²SCAN rough single points on the proposed forms in our DFT code, 3 runs (191 atoms): 111 to 182 s each on 16 vCPUs (AMD EPYC, Intel Xeon).", "HSE06 relaxation in our DFT code, 4 runs (191 to 192 atoms): 273 to 614 s each on 32 vCPUs (AMD EPYC, Intel Xeon).", "HSE06 single point with a search for lower states in our DFT code, 4 runs (191 to 192 atoms): 39 to 55 s each on one H200.", "HISS single point with a search for lower states in our DFT code, 4 runs (191 to 192 atoms): 54 to 67 s each on one H200.", "TASK single point with a search for lower states in our DFT code, 4 runs (191 to 192 atoms): 150 to 460 s each on 16 vCPUs (AMD EPYC, Intel Xeon).", "r²SCAN relaxation in our DFT code, 10 runs (191 to 192 atoms): 13 to 24 s each on one H100.", "r²SCAN single point with a search for lower states in our DFT code, 3 runs (191 atoms): 13 to 18 s each on one H100.", "HSE06 relaxation in our DFT code, 3 runs (191 atoms): 18 to 37 s each on one H100.", "HSE06 single point with a search for lower states in our DFT code, 3 runs (191 atoms): 44 to 62 s each on one H100.", "HISS single point with a search for lower states in our DFT code, 3 runs (191 atoms): 60 to 77 s each on one H100.", "TASK single point with a search for lower states in our DFT code, 3 runs (191 atoms): 13 to 19 s each on one H100."]}